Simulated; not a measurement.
{"formula": "Ba2NdInS5", "space_group": "Cmc2_1", "property": "band gap", "method": {"name": "HSE06, without phonons or spin–orbit coupling", "program": "our DFT code", "known_error": "In our tests on six semiconductors with 4f electrons in the core, HSE06's gap was narrower than the measured one, mostly an edge of absorption, by 0.35 eV on average and by up to 0.6."}, "notes": ["Real 4f levels can lie within the gap, and absorb light below it.", "The gap with spin–orbit coupling isn't calculated, since our PAW files with 4f electrons in the core are only scalar-relativistic.", "Spin–orbit coupling, which is left out, may narrow this gap.", "The remaining notes are on the crystal's structure and ground state.", "Nd is calculated as trivalent, with its 4f electrons held in the core, so their moment and levels are left out. Its PAW file is pslibrary's, regenerated with an added f projector that was set by agreement with VASP."], "values": {"band_gap_eV": 2.57, "gap_type": "direct", "valence_top_at": "Γ", "conduction_bottom_at": "Γ", "least_direct_gap_eV": 2.57, "band_gap_with_spin_orbit_eV": null}, "structure": {"cell": {"a": 4.185, "b": 18.144, "c": 12.894}, "sites": [["Ba", "4a", 0, 0.1132, 0], ["Ba", "4a", 0, 0.1319, 0.3705], ["Nd", "4a", 0, 0.2127, 0.6659], ["In", "4a", 0, 0.4537, 0.2418], ["S", "4a", 0, 0.0476, 0.6348], ["S", "4a", 0, 0.2887, 0.0216], ["S", "4a", 0, 0.3188, 0.3139], ["S", "4a", 0, 0.3623, 0.6828], ["S", "4a", 0, 0.4939, 0.9134]], "relaxed_in": "r²SCAN+rVV10", "starting_structure": "a calculated one from the Alexandria database"}, "ground_state": {"method": "r²SCAN+rVV10", "program": "our DFT code", "energy_above_hull_meV_per_atom": 11, "band_gap_eV": 2.0, "magnetic_order_without_4f_moments": "none"}, "run_times": {"this_property": ["Our DFT code, HSE06 single point with band energies (18 atoms, 20 k-points, bands at 3 k-points): 5.2 min on 16 vCPUs (Intel Xeon)."]}}